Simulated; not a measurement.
{"material": "Au(111) on SrO-ended SrTiO₃(001) (cubic perovskite structure)", "family": "metal films on oxides and halides", "design": {"metal": "Au(111)", "substrate": "SrTiO3(001):SrO"}, "interface": "Au(111) on SrO-ended SrTiO₃(001) (cubic perovskite structure)", "metal_structure": "fcc", "model": "A clean film on a clean face, at 0 K. It is strained to a common cell with at least six of its atoms to a layer, and never to a smaller one or a multiple of that, even where the two lattices match, so it usually meets the face at many different sites. The work of adhesion is the work to part them, or twice the metal's surface energy if that is less. The contact angle follows from it by the Young–Dupré equation.", "method": "r²SCAN+rVV10 with PAW at 450 eV, in the DFT code. The learned potential PET-MAD searched for the face's reconstruction and the film's placing, and DFT relaxed the lowest that it found, with the ceramic's lower half held and the film's outer layers rigid. There is no dipole correction. Each material's crystal and surface energy, and an insulator's band edges, were calculated once beforehand, and aren't among this design's timed runs.", "check_against_measurements": {"summary": "The work of adhesion was compared with published wetting, mostly read at second hand (Harding 1970, Ogino 1973, Li 1992, Gladkikh 2015, and others). Nearly all is of liquid drops, whose works were divided by 0.78, the median ratio of the liquids' measured tensions to the calculated surface energies. On 46 pairs, changes were 0.73 J/m² off, against 0.84 for predicting none, but changes of substrate alone were no better than predicting none, and Fe, Co and Ni on silica came out about 1 J/m² too low. So the least change is supported only for a change of metal. A single contact angle, fitted to all pairs, does better, at 0.60. Pairs that reacted in the laboratory were left out, though some are allowed here, such as Ti on MgO. The angle was not scored, and the height and the barrier are unchecked. Three pairs that were found later, on Y₂O₃ and BaTiO₃, were missed by 0.4 to 0.6 J/m², and leave those figures nearly as they are. Only 16 of the listed crystals were compared, so the rest are unchecked, as are films of Sb, Bi and compounds.", "properties": {"work of adhesion": {"bar": "missed, with an error in a change of 0.73 J/m² where at most 0.45 was allowed, and 73% of signs right where 80% were needed", "least_change_taken_as_resolved": "0.8 J/m²"}}, "failed": {"a work of adhesion's change between two substrates": "an error in a change of 0.68 J/m², against a bar of 0.45 and 0.60 for predicting no change"}}, "warnings": ["There is no Hubbard U, and no spin unless the metal is a magnet, so electrons that pass to the oxide's cations are poorly described."], "work_of_adhesion_J_per_m2": 0.77, "work_to_part_J_per_m2": 0.77, "work_to_part_before_sides_relax_J_per_m2": 0.82, "work_to_part_by_PET_MAD_J_per_m2": 0.49, "contact_angle_degrees": 112, "metal_surface_energy_J_per_m2": 1.22, "ceramic_surface_energy_mean_of_both_faces_J_per_m2": 1.43, "first_layer_above_highest_ceramic_atom_angstrom": 2.75, "first_layer_to_nearest_ceramic_atom": {"Au–Sr": {"least_angstrom": 3.14, "mean_angstrom": 3.37}, "Au–O": {"least_angstrom": 2.52, "mean_angstrom": 3.21}, "Au–Ti": {"least_angstrom": 4.47, "mean_angstrom": 4.96}}, "area_angstrom2": 91.1, "film_principal_strains": [0.0569, -0.0131], "angle_as_laid_between_film_shortest_in_plane_bond_and_face_shortest_repeat_degrees": 0.0, "k_mesh": [3, 3, 1], "electron_barrier_with_HSE06_edges_eV": 2.03, "ceramic_HSE06_gap_on_its_mesh_eV": 3.36, "barrier_range_over_the_middle_atoms_eV": 0.23, "barrier_definition": "The bulk's HSE06 conduction edge, lined up on the electrostatic potential at the slab's middle atoms, less the slab's r²SCAN+rVV10 Fermi level. The range is the span of those atoms' line-ups. That span is between single sites of a thin, relaxed slab, and isn't the mean's error. In 101 test designs the innermost atoms alone moved the mean by at most about 0.25 eV.", "bulk_HSE06_and_r2SCAN_edges_seconds_on_16_CPUs": 19, "structure_relaxed_by_PET_MAD": {"cell_angstrom": [[3.897, 7.794, 0.0], [-7.794, 7.794, 0.0], [0.0, 0.0, 30.877]], "elements": ["Sr", "Sr", "Sr", "Sr", "Sr", "Sr", "O", "O", "O", "O", "O", "O", "Ti", "Ti", "Ti", "Ti", "Ti", "Ti", "O", "O", "O", "O", "O", "O", "O", "O", "O", "O", "O", "O", "Sr", "Sr", "Sr", "Sr", "Sr", "Sr", "O", "O", "O", "O", "O", "O", "Ti", "Ti", "Ti", "Ti", "Ti", "Ti", "O", "O", "O", "O", "O", "O", "O", "O", "O", "O", "O", "O", "Sr", "Sr", "Sr", "Sr", "Sr", "Sr", "O", "O", "O", "O", "O", "O", "Ti", "Ti", "Ti", "Ti", "Ti", "Ti", "O", "O", "O", "O", "O", "O", "O", "O", "O", "O", "O", "O", "Au", "Au", "Au", "Au", "Au", "Au", "Au", "Au", "Au", "Au", "Au", "Au", "Au", "Au", "Au", "Au", "Au", "Au", "Au", "Au", "Au", "Au", "Au", "Au", "Au", "Au", "Au", "Au", "Au", "Au", "Au", "Au", "Au", "Au", "Au", "Au", "Au", "Au", "Au", "Au", "Au", "Au", "Au", "Au", "Au", "Au", "Au", "Au"], "positions_angstrom": [[-3.889, 3.898, 15.146], [-3.908, 7.804, 15.141], [-3.911, 11.695, 15.142], [-7.794, 7.807, 15.146], [-0.01, 3.907, 15.145], [-0.006, 7.798, 15.141], [1.939, 9.752, 15.235], [-1.945, 5.841, 15.23], [-1.94, 9.731, 15.244], [-1.95, 13.666, 15.239], [-5.832, 9.738, 15.234], [1.956, 5.847, 15.236], [-1.956, 1.954, 13.376], [-1.955, 5.851, 13.376], [-1.954, 9.748, 13.382], [-5.852, 5.852, 13.382], [-5.852, 9.748, 13.376], [1.944, 5.852, 13.379], [0.0, 9.743, 13.292], [-3.897, 5.847, 13.297], [-3.893, 9.747, 13.296], [-3.895, 13.641, 13.293], [0.002, 1.951, 13.302], [0.002, 5.848, 13.295], [-1.948, 3.898, 13.292], [-1.948, 7.796, 13.293], [-1.946, 11.694, 13.316], [-5.843, 7.798, 13.284], [-5.844, 11.693, 13.3], [1.951, 7.797, 13.298], [-3.899, 3.9, 11.326], [-3.899, 7.795, 11.326], [-3.898, 11.693, 11.325], [-0.001, -0.001, 11.326], [-0.001, 3.9, 11.326], [-0.002, 7.795, 11.325], [-1.946, 1.947, 11.308], [-1.949, 5.846, 11.306], [-1.948, 9.748, 11.312], [-5.844, 5.84, 11.308], [-5.845, 9.747, 11.308], [1.949, 5.846, 11.308], [-1.949, 1.949, 9.406], [-1.949, 5.846, 9.406], [-1.949, 9.743, 9.406], [-5.846, 5.846, 9.406], [-5.846, 9.743, 9.406], [1.948, 5.846, 9.406], [0.0, 9.743, 9.406], [-3.897, 5.846, 9.406], [-3.897, 9.743, 9.406], [-3.897, 13.64, 9.406], [0.0, 1.949, 9.406], [-0.0, 5.846, 9.406], [-1.949, 3.897, 9.406], [-1.949, 7.794, 9.406], [-1.949, 11.691, 9.406], [-5.846, 7.794, 9.406], [1.948, 3.897, 9.406], [1.948, 7.794, 9.406], [-3.884, 3.912, 7.338], [-3.884, 7.809, 7.338], [-3.884, 11.706, 7.338], [-7.781, 7.809, 7.338], [0.014, 3.912, 7.338], [0.014, 7.809, 7.338], [1.937, 9.734, 7.431], [-1.96, 5.836, 7.431], [-1.96, 9.734, 7.431], [-1.96, 13.63, 7.431], [-5.857, 9.734, 7.431], [1.937, 5.836, 7.431], [-1.901, 1.997, 5.595], [-1.901, 5.894, 5.595], [-1.901, 9.791, 5.595], [-5.798, 5.894, 5.595], [-5.798, 9.791, 5.595], [1.996, 5.894, 5.595], [-0.046, 9.705, 5.501], [-3.943, 5.808, 5.501], [-3.943, 9.705, 5.501], [-3.943, 13.602, 5.501], [-0.046, 1.911, 5.501], [-0.046, 5.808, 5.501], [-1.991, 3.857, 5.5], [-1.991, 7.754, 5.5], [-1.991, 11.651, 5.5], [-5.888, 7.754, 5.5], [1.906, 3.857, 5.5], [1.906, 7.754, 5.5], [-5.792, 24.921, 18.205], [-4.153, 22.298, 18.319], [-2.517, 19.726, 18.321], [-8.719, 24.921, 18.258], [-7.079, 22.3, 18.296], [-5.458, 19.72, 18.313], [-3.84, 17.144, 18.3], [-10.012, 22.308, 18.245], [-4.488, 27.511, 18.356], [-2.862, 24.921, 18.25], [-1.246, 22.332, 18.268], [-7.397, 27.508, 18.363], [-5.938, 26.602, 20.688], [-4.337, 24.039, 20.633], [-2.696, 21.431, 20.683], [-8.87, 26.608, 20.686], [-7.244, 24.032, 20.629], [-5.631, 21.431, 20.687], [-3.995, 18.828, 20.68], [-10.164, 24.013, 20.649], [-8.562, 21.443, 20.677], [-6.908, 18.815, 20.679], [-1.41, 24.022, 20.658], [-7.579, 29.239, 20.667], [-6.103, 28.33, 23.009], [-4.479, 25.732, 23.009], [-2.855, 23.134, 23.009], [-1.232, 20.536, 23.009], [-7.402, 25.732, 23.009], [-5.778, 23.134, 23.009], [-4.154, 20.536, 23.009], [-2.53, 17.938, 23.009], [-8.701, 23.134, 23.009], [-7.077, 20.536, 23.009], [-5.453, 17.938, 23.009], [-3.83, 15.34, 23.009], [-5.886, 24.866, 25.377], [-4.263, 22.268, 25.377], [-2.639, 19.67, 25.377], [-8.809, 24.866, 25.377], [-7.185, 22.268, 25.377], [-5.562, 19.67, 25.377], [-3.938, 17.072, 25.377], [-10.108, 22.268, 25.377], [-4.587, 27.464, 25.377], [-2.964, 24.866, 25.377], [-1.34, 22.268, 25.377], [-7.51, 27.464, 25.377]]}, "structure_relaxed_by_DFT": {"cell_angstrom": [[3.897, 7.794, 0.0], [-7.794, 7.794, 0.0], [0.0, 0.0, 30.877]], "elements": ["Sr", "Sr", "Sr", "Sr", "Sr", "Sr", "O", "O", "O", "O", "O", "O", "Ti", "Ti", "Ti", "Ti", "Ti", "Ti", "O", "O", "O", "O", "O", "O", "O", "O", "O", "O", "O", "O", "Sr", "Sr", "Sr", "Sr", "Sr", "Sr", "O", "O", "O", "O", "O", "O", "Ti", "Ti", "Ti", "Ti", "Ti", "Ti", "O", "O", "O", "O", "O", "O", "O", "O", "O", "O", "O", "O", "Sr", "Sr", "Sr", "Sr", "Sr", "Sr", "O", "O", "O", "O", "O", "O", "Ti", "Ti", "Ti", "Ti", "Ti", "Ti", "O", "O", "O", "O", "O", "O", "O", "O", "O", "O", "O", "O", "Au", "Au", "Au", "Au", "Au", "Au", "Au", "Au", "Au", "Au", "Au", "Au", "Au", "Au", "Au", "Au", "Au", "Au", "Au", "Au", "Au", "Au", "Au", "Au", "Au", "Au", "Au", "Au", "Au", "Au", "Au", "Au", "Au", "Au", "Au", "Au", "Au", "Au", "Au", "Au", "Au", "Au", "Au", "Au", "Au", "Au", "Au", "Au"], "positions_angstrom": [[-3.873, 3.893, 15.077], [-3.904, 7.792, 15.065], [-3.913, 11.693, 15.074], [-7.787, 7.792, 15.07], [-0.004, 3.898, 15.082], [0.002, 7.793, 15.068], [1.91, 9.738, 15.246], [-1.954, 5.831, 15.227], [-1.942, 9.69, 15.292], [-1.968, 13.711, 15.252], [-5.814, 9.724, 15.242], [1.969, 5.862, 15.238], [-1.949, 1.945, 13.338], [-1.947, 5.843, 13.342], [-1.947, 9.738, 13.341], [-5.846, 5.85, 13.346], [-5.843, 9.741, 13.339], [1.951, 5.847, 13.34], [-0.008, 9.743, 13.289], [-3.902, 5.84, 13.287], [-3.89, 9.747, 13.293], [-3.896, 13.636, 13.274], [-0.001, 1.95, 13.312], [0.001, 5.844, 13.288], [-1.948, 3.892, 13.281], [-1.951, 7.794, 13.282], [-1.948, 11.688, 13.346], [-5.845, 7.798, 13.258], [-5.849, 11.69, 13.297], [1.949, 7.795, 13.276], [-3.895, 3.9, 11.298], [-3.898, 7.79, 11.298], [-3.899, 11.694, 11.297], [-0.0, -0.003, 11.296], [0.0, 3.9, 11.296], [0.002, 7.79, 11.296], [-1.949, 1.947, 11.327], [-1.951, 5.846, 11.32], [-1.95, 9.754, 11.342], [-5.845, 5.828, 11.328], [-5.846, 9.751, 11.326], [1.947, 5.843, 11.323], [-1.949, 1.949, 9.406], [-1.949, 5.846, 9.406], [-1.949, 9.743, 9.406], [-5.846, 5.846, 9.406], [-5.846, 9.743, 9.406], [1.948, 5.846, 9.406], [0.0, 9.743, 9.406], [-3.897, 5.846, 9.406], [-3.897, 9.743, 9.406], [-3.897, 13.64, 9.406], [0.0, 1.949, 9.406], [0.0, 5.846, 9.406], [-1.949, 3.897, 9.406], [-1.949, 7.794, 9.406], [-1.949, 11.691, 9.406], [-5.846, 7.794, 9.406], [1.948, 3.897, 9.406], [1.948, 7.794, 9.406], [-3.884, 3.912, 7.338], [-3.884, 7.809, 7.338], [-3.884, 11.706, 7.338], [-7.781, 7.809, 7.338], [0.014, 3.912, 7.338], [0.014, 7.809, 7.338], [1.937, 9.734, 7.431], [-1.96, 5.836, 7.431], [-1.96, 9.734, 7.431], [-1.96, 13.63, 7.431], [-5.857, 9.734, 7.431], [1.937, 5.836, 7.431], [-1.901, 1.997, 5.595], [-1.901, 5.894, 5.595], [-1.901, 9.791, 5.595], [-5.798, 5.894, 5.595], [-5.798, 9.791, 5.595], [1.996, 5.894, 5.595], [-0.046, 9.705, 5.501], [-3.943, 5.808, 5.501], [-3.943, 9.705, 5.501], [-3.943, 13.602, 5.501], [-0.046, 1.911, 5.501], [-0.046, 5.808, 5.501], [-1.991, 3.857, 5.5], [-1.991, 7.754, 5.5], [-1.991, 11.651, 5.5], [-5.888, 7.754, 5.5], [1.906, 3.857, 5.5], [1.906, 7.754, 5.5], [-5.825, 24.974, 17.798], [-4.142, 22.32, 18.12], [-2.538, 19.707, 18.115], [-8.782, 24.927, 17.969], [-7.042, 22.312, 18.074], [-5.451, 19.746, 18.098], [-3.871, 17.116, 18.077], [-9.978, 22.258, 17.95], [-4.472, 27.532, 18.169], [-2.861, 24.944, 17.97], [-1.239, 22.284, 18.02], [-7.411, 27.5, 18.179], [-5.926, 26.587, 20.382], [-4.372, 24.088, 20.291], [-2.696, 21.428, 20.392], [-8.873, 26.584, 20.392], [-7.244, 24.069, 20.28], [-5.63, 21.448, 20.404], [-3.994, 18.81, 20.386], [-10.163, 23.991, 20.329], [-8.563, 21.473, 20.38], [-6.891, 18.811, 20.381], [-1.439, 24.009, 20.345], [-7.576, 29.25, 20.365], [-6.101, 28.327, 22.646], [-4.477, 25.729, 22.646], [-2.854, 23.131, 22.646], [-1.23, 20.533, 22.646], [-7.4, 25.729, 22.646], [-5.776, 23.131, 22.646], [-4.153, 20.533, 22.646], [-2.529, 17.935, 22.646], [-8.699, 23.131, 22.646], [-7.076, 20.533, 22.646], [-5.452, 17.935, 22.646], [-3.828, 15.337, 22.646], [-5.885, 24.863, 25.013], [-4.261, 22.265, 25.013], [-2.637, 19.667, 25.013], [-8.808, 24.863, 25.013], [-7.184, 22.265, 25.013], [-5.56, 19.667, 25.013], [-3.936, 17.069, 25.013], [-10.106, 22.265, 25.013], [-4.586, 27.461, 25.013], [-2.962, 24.863, 25.013], [-1.338, 22.265, 25.013], [-7.508, 27.461, 25.013]]}, "run_times": ["search of a film's placings with PET-MAD (138 atoms): 65 s on 16 vCPUs (Intel Xeon).", "r²SCAN+rVV10 relaxation of a slab, 5 runs (48 to 138 atoms): 63 to 1,217 s each on 16 vCPUs (AMD EPYC, Intel Xeon).", "r²SCAN+rVV10 levels of a slab (138 atoms): 320 s on 16 vCPUs (Intel Xeon)."]}